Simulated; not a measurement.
{"formula": "Li2(OH)I", "space_group": "Pnma", "property": "point defect", "of": {"defect": "interstitial H"}, "method": {"name": "HSE06 supercell at one k-point, with the atoms held where r²SCAN left them after a search in PBEsol, and corrected for its size", "program": "VASP 6.6.1, with our DFT code for the band gap and the permittivities, and pydefect 0.10.1 for the correction", "known_error": "Hydrogen's levels were 0.09 eV from measured ones on average in eight semiconductors, though in wide gaps it came out deep where a shallow state is also seen."}, "notes": ["Charges from +1 to −1 were calculated, in a supercell of 80 atoms whose images lie 12.3 Å apart. There, at one mean-value k-point, away from Γ, VASP relaxed ten defect structures with PBEsol, and then, with r²SCAN, the best at each charge that the defect held. A relaxation stops, often at its first step in the second functional, once it is predicted to gain under 4 meV more in the first or 8 meV in the second, and that gain is counted. One that runs out of steps may have up to 50 meV left. The size correction (after Kumagai and Oba) uses a static permittivity of 4.3 to 5.0 by axis.", "The remaining notes are on the crystal's structure and ground state.", "The gap in r²SCAN is typically 20 to 30% too narrow, by our tests.", "With spin–orbit coupling a gap in r²SCAN is usually too narrow, so it needn't be nearer the real one than the gap without."], "caution": "Some of these results are doubtful; see the notes after them.", "values": {"host_band_gap_eV": 5.45, "stable_charges": [1, -1], "transition_levels": [{"charges": "+1/-1", "above_valence_band_eV": 3.38, "below_conduction_band_eV": 2.07}]}, "structure": {"cell": {"a": 10.335, "b": 5.556, "c": 6.664}, "sites": [["Li", "8d", 0.1095, 0.0004, 0.061], ["O", "4c", 0.4804, 0.25, 0.4177], ["H", "4c", 0.4499, 0.25, 0.2804], ["I", "4c", 0.3258, 0.25, 0.9154]], "relaxed_in": "r²SCAN", "starting_structure": "a calculated one from the Materials Project"}, "ground_state": {"method": "r²SCAN", "program": "our DFT code", "energy_above_hull_meV_per_atom": 0, "magnetic_order": "none"}, "notes_on_the_results": {"notes": ["VASP then ran HSE06 on three of the defect's structures and on the perfect cell, with the atoms held. Those are the states that were stable in r²SCAN or might become so, and the hybrid hasn't tested any other charge. The valence-band top is the perfect cell's highest level, moved by r²SCAN's step from its k-point to the true top, and the gap of 5.4 eV is HSE06's by our DFT code. These values leave out spin–orbit coupling, which narrows the ground state's gap by 0.24 eV.", "As the Fermi level rises through the gap, the defect's charge goes from +1 to −1. (+1/−1) lies 3.38 eV above the valence-band top and 2.07 eV below the conduction-band bottom. It takes more than one electron at once (negative U), and there the charge 0 lies 0.67 eV higher.", "Counting from the valence-band top, the study from r²SCAN's energies, in the same gap, has (+1/−1) at 3.30 eV.", "At a charge of +1, it has 1 O at 0.98 Å, and one Li atom has moved 2.3 Å away from it. At a charge of −1, it has 4 Li at 2.06 to 2.11 Å, and 4 Li atoms have moved 0.6 to 0.7 Å towards it.", "Only its likeliest places were calculated, so a lower one may have been missed. At a charge of +1 it has pushed one Li so far that it may have taken that atom's site, and left that atom as the interstitial. The two may then cost less apart. Only the nearest neighbours are listed, so longer bonds may be left out.", "HSE06 often makes so wide a gap too narrow, by a few tenths of an eV or, in the widest, by over 2 eV, so levels may lie further from one edge or both than is given, and one just inside the true gap may be missed.", "The remaining notes are on the crystal's structure and ground state.", "The competing phase LiI in space group P6_3mc has its ions in tetrahedra, and isn't the usual form, which is rock salt."]}, "run_times": {"this_property": ["Our DFT code, r²SCAN single point (20 atoms, 24 k-points): 11 s on 4 vCPUs (AMD EPYC).", "Our DFT code, HSE06 single point with band energies (20 atoms, 18 k-points, bands at 2 k-points): 52 s on 16 vCPUs (AMD EPYC).", "Our DFT code, r²SCAN single point with band energies (20 atoms, 64 k-points, bands at 4 k-points): 17 s on 4 vCPUs (AMD EPYC).", "Our DFT code, r²SCAN DFPT Γ-point phonons, permittivity and Born charges with their ground state (20 atoms, 24 k-points, further k-points of its own for the field's response): 28 s on 16 vCPUs (AMD EPYC).", "pydefect, finite-size charge corrections, 12 runs: 2 to 3 s each on 4 vCPUs, summing to 27 s.", "Its runs, timed or not, include those on the perfect crystal, and the semilocal search for the defect's structures."]}}